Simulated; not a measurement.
{"formula": "Mo2Cr3C2", "space_group": "C2/m", "property": "magnetic moments under pressure", "method": {"name": "r²SCAN, from cells of slightly less and more volume with the shape and atoms relaxed, at 0 K", "program": "dft", "known_error": "In our tests of r²SCAN on three strongly magnetic metals, the net moment's fall with pressure was within 12% of the measured one in two of them, but three times too small in YFe₂, and in 29 crystals whose d ln m/d ln V was 1 or more, another meta-GGA found no magnetic order in half, and typically differed by a factor of two in the rest."}, "notes": ["The remaining notes are on the crystal's structure and ground state.", "r²SCAN puts the magnetic metals Cr, Fe and Co too low in energy beside many of their compounds, so one that has been made can seem unstable, most of all where that element is among its competing phases."], "caution": "Some of these results are doubtful; see the notes after them.", "structure": {"cell": {"a": 8.468, "b": 2.852, "c": 6.698, "beta": 114.85}, "sites": [["Mo", "4i", 0.3375, 0, 0.2093], ["Cr", "2a", 0, 0, 0], ["Cr", "4i", 0.125, 0, 0.4391], ["C", "4i", 0.3591, 0, 0.7624]], "relaxed_in": "r²SCAN", "starting_structure": "a calculated one from the Alexandria database"}, "values": {"log_moment_slope_with_log_volume": null, "hydrostatic_bulk_modulus_GPa": 278}, "ground_state": {"method": "r²SCAN", "program": "dft", "energy_above_hull_meV_per_atom": 139, "magnetic_order": "ferromagnetic", "kind_of_order_is_decided_in_this_method": false}, "notes_on_the_results": {"notes": ["With 2% less and more volume (steps of 0.02 in ln V), and the shape and atoms relaxed, in the same magnetic order, the pressure changes by +5.61 and −5.53 GPa, which is a bulk modulus of 278 GPa. Each 1% of volume changes a by 0.39%, b by 0.18% and c by 0.54%, and the angles too.", "The integral of the spin density's size, which is 0.18 μB per atom, changes by −39.91% when squeezed and by +20.77% when stretched. Those make no single slope, as where the spin state changes. The squeezed side alone gives a d ln m/d ln V of 19.96 and the stretched side 10.38, and neither counts as a result.", "Its elastic constants didn't settle whether the structure is mechanically stable, and these results are for it with its symmetry kept.", "The remaining notes are on the crystal's structure and ground state.", "The magnetic order is undecided, since the lowest states are too close to rank with confidence. DFT often gives a metal weak moments that the real one lacks, so this one's may not be real."]}, "run_times": {"this_property": ["r²SCAN relaxation in a fixed cell, 11 runs (7 atoms, 1,152 k-points, spin-polarised): from 14 s (2 steps) to 90 s (5 steps) on 16 vCPUs, summing to 11 min."]}}